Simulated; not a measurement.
{"step": "TiCl4* + AlI2* → AlClI2* + TiCl3*", "face": "γ-TiAl(110)", "about": "Part of a network of reactions for the thermal atomic layer deposition of TiAl on itself. The slab was cut from the crystal at rev-vdW-DF2's lattice (a = 2.808, c = 4.064 Å), and is 8.4 Å thick, with its lowest 57% of atoms held and Al outermost. Its indices are those of the usual four-atom cell, whose a is √2 times that one. In rev-vdW-DF2 it had the lowest surface energy, by only 1 to 3%, of 8 endings of 5 low-index faces that aren't polar, each in its smallest cell, at chemical potentials midway between those of the film's equilibria with its two neighbouring solids. In rev-vdW-DF2's tests of this slab with Cl, CO and an adatom, a finer k-mesh than the energies' moved an energy of adsorption by up to 0.02 eV (1.3%), a wider cell (where the site was the same) by 0.02 eV (1.4%), and more held layers by 0.09 eV (6.0%), where the percentages are of those energies' mean size. The film is taken to be this form of the crystal, though it may grow in another, or be amorphous. The clean slab has no moment in rev-vdW-DF2, but r²SCAN+rVV10 has a magnetic state that is 5 meV an atom lower, which isn't used.", "method": "Plane-wave PAW DFT in our DFT code. rev-vdW-DF2 made the structures and vibrations, from starts that learned potentials proposed, and r²SCAN+rVV10, optB88-vdW and RPBE are single points on those structures. optB88-vdW is close kin to rev-vdW-DF2, so their agreement shows little, and RPBE has no dispersion, so it binds large fragments too weakly. A star marks what is adsorbed. Each fragment is alone in its cell on a clean face, where a film that grows is crowded and rough. Energies are electronic, with no zero-point energy unless they say so. The slab is Al48Ti36, with its lowest 48 atoms held, in a cell of 1.37 nm² by 25 Å, with a dipole correction. Its k-mesh is 2×2 shifted for structures and 3×3 for energies, which are extrapolated from a Gaussian smearing of 0.2 eV. Each energy had a search for lower electronic states. rev-vdW-DF2's also tested for a magnet, and the other methods have spin only where it found one. Wavenumbers are with the slab held still, so by the reduced mass the stretch of a bond to one of its atoms is too low, by up to about half where that atom is much the lighter. Reactants and products are each at their lowest found, and apart, from runs that aren't among those timed here. For a metal complex that any cycle doses, a whole silane, H2, O2, O3 and N2O, that is only among the forms in which it lands from the gas. Atoms count as bonded within 1.22 times the sum of their covalent radii plus 0.1 Å, and hollows of different stacking aren't told apart.", "search": "The learned potential PET-MAD began 18 scans and 40 guesses with the bonds half made, and refined the lowest, which it also tried at 24 other places. Another learned potential climbed from 32 copies of the lowest tops. DFT tried 3 of the lowest paths, and a lower one may exist. Moves between sites and conformers are taken to be faster than the step. One calculator jumped between all these structures, which is the likely cause of any warning on its trajectory's energy.", "known_errors": ["Against 15 barriers of small molecules on Ru, Rh, Ir and NiAl, derived from measurements (three are those of functionals that match molecular beams, one of them RPBE), the mean absolute error was 0.41 eV (46% of the mean size) in rev-vdW-DF2, 0.50 (55%) in r²SCAN+rVV10, 0.35 (39%) in optB88-vdW and 0.16 (18%) in RPBE. On average rev-vdW-DF2 put the 7 from the gas 0.56 eV (77%) too low, the 5 splittings on the surface 0.29 eV (31%) too low and the 3 recombinations 0.28 eV (22%) too high. In rev-vdW-DF2, 29 differences between them of over 0.2 eV (0.87 on average) were 58% off, and 86% had the right sign. So rev-vdW-DF2 missed our pass mark (0.2 eV and 25%, with differences under 50% off and 85% right in sign). RPBE met it. Trends between faces are barely tested. No measured case had a halogen, a precursor or a large ligand, or was on Mo or a silicide.", "In all 26 whole reactions that were checked against tabulated enthalpies (of metal halides, carbonyls and RuO₄), all four methods put the way from the gaseous precursor to the film too far uphill, by a mean 1.6 to 1.9 eV a molecule (47% to 57% of the mean size). Their spread doesn't show this error, and how it's shared among the steps is unknown.", "A random 162 steps were searched again on PET-MAD alone, about three times as hard and from another seed. In rev-vdW-DF2 its top was over 0.1 eV lower (about 14% of a typical barrier) in 24, and that much higher in 11. Only 10 of the lower ones were converged saddles that lead to the products, and those were at most 0.5 eV lower.", "As a test of the program alone, VASP made r²SCAN+rVV10 single points on the same structures for 1099 steps of smaller fragments without spin. Its barriers differed from our DFT code's by a mean 0.004 eV (0.6% of their mean size), and by at most 0.03."], "outcome": "The top is a saddle that was converged on DFT's forces, with a negative curvature along its mode. DFT relaxations from its two sides gave the structures before and after it. Those could stop at 0.05 eV/Å, so either may be a shelf and no true minimum.", "top_above_the_reactants_eV": {"rev-vdW-DF2": 0.46, "r²SCAN+rVV10": 0.52, "optB88-vdW": 0.45, "RPBE": 0.54, "range": "0.09 eV, 18% of their mean size (0.07 eV without RPBE)"}, "reaction_energy_eV": {"rev-vdW-DF2": 0.38, "r²SCAN+rVV10": 0.44, "optB88-vdW": 0.38, "RPBE": 0.29, "range": "0.15 eV, 40% of their mean size (0.06 eV without RPBE)", "signs": "agree"}, "rates": {"about": "By transition-state theory, at kT/h over the highest in free energy of the top and the two sides, with no tunnelling, diffusion or count of equivalent paths. Where two fragments meet, a constant is per site, and is to be multiplied by both coverages. The adsorbate's atoms vibrate harmonically on a rigid slab, with imaginary modes and those under 50 cm⁻¹ raised to that, which understates the entropy of what is loosely bound.", "°C": [200, 300, 400], "forward": {"rev-vdW-DF2_zero_point_change_to_the_top_eV": -0.02, "rev-vdW-DF2_prefactor_over_the_top_at_300_°C_per_s": "9.1e+12", "log10_rate_constant_per_s": {"rev-vdW-DF2": [8.3, 9.1, 9.7], "r²SCAN+rVV10": [7.6, 8.6, 9.3], "optB88-vdW": [8.4, 9.2, 9.8], "RPBE": [7.3, 8.4, 9.1], "range": [1.1, 0.8, 0.7], "range_without_RPBE": [0.8, 0.6, 0.5]}}, "backward": {"rev-vdW-DF2_zero_point_change_to_the_top_eV": -0.01, "rev-vdW-DF2_prefactor_over_the_top_at_300_°C_per_s": "2.1e+12", "log10_rate_constant_per_s": {"rev-vdW-DF2": [11.6, 11.7, 11.8], "r²SCAN+rVV10": [11.6, 11.7, 11.8], "optB88-vdW": [11.7, 11.8, 11.9], "RPBE": [9.6, 10.1, 10.4], "range": [2.1, 1.7, 1.5], "range_without_RPBE": [0.1, 0.1, 0.1]}}}, "in_rev-vdW-DF2": {"apart": {"TiCl4*": "Ti to 4 Al and 1 Ti; Cl to 1 Al (×4)", "AlI2*": "Al to 4 Al and 1 Ti; I to 1 Al (×2)", "AlClI2*": "Al to 4 Al and 1 Ti; Cl to 1 Al; I to 1 Al (×2)", "TiCl3*": "Ti to 4 Al and 1 Ti; Cl to 1 Al (×3)"}, "along_the_path": {"before": {"eV_against_the_top_on_the_structures_mesh": -0.38, "parting_Ti1–Cl4_Å": 2.41, "forming_Cl4–Al6_Å": 3.27, "bonded": "Ti to 4 Al and 1 Ti; Cl to 1 Al (×4); Al to 4 Al and 1 Ti; I to 1 Al (×2)"}, "top": {"eV_against_the_top_on_the_structures_mesh": 0.0, "parting_Ti1–Cl4_Å": 3.9, "forming_Cl4–Al6_Å": 2.22, "bonded": "Ti to 4 Al and 1 Ti; Cl to 1 Al (×3); Al to 4 Al and 1 Ti; I to 1 Al (×2)"}, "after": {"eV_against_the_top_on_the_structures_mesh": -0.17, "parting_Ti1–Cl4_Å": 4.85, "forming_Cl4–Al6_Å": 2.27, "bonded": "Ti to 4 Al and 1 Ti; Cl to 1 Al (×4); Al to 4 Al and 1 Ti; I to 1 Al; I to 2 Al"}}, "at_the_top": {"bonds_to_the_slab_Å": {"Ti1–Ti(s)": [2.68], "Ti1–Al(s)": [2.84, 2.89, 2.94, 3.04], "Cl2–Al(s)": [2.46], "Cl3–Al(s)": [2.38], "Cl5–Al(s)": [2.4], "Al6–Ti(s)": [2.68], "Al6–Al(s)": [2.84, 2.86, 2.94, 2.98], "I7–Al(s)": [2.77], "I8–Al(s)": [2.82]}, "own_bonds_Å": {"Ti1–Cl2": 2.34, "Ti1–Cl3": 2.4, "Ti1–Cl5": 2.38, "Cl4–Al6": 2.22, "Al6–I7": 2.84, "Al6–I8": 2.8}, "bader_charge_e": -2.19, "bader_charges_e": {"Ti1": 1.17, "Cl2": -0.72, "Cl3": -0.74, "Cl4": -0.81, "Cl5": -0.74, "Al6": 1.04, "I7": -0.69, "I8": -0.69}, "work_function_eV": {"clean": 4.29, "with_it": 4.9}, "d_band_centre_of_the_bonded_atoms_when_clean_eV": 1.13, "largest_move_of_a_slab_atom_Å": 0.2, "wavenumbers_cm-1": "15i 21 31 55 62 66 74 81 84 92 95 101 129 139 150 155 167 178 183 226 287 293 344 408", "structure_Å": "Ti1 0.00 0.00 1.50; Cl2 -1.25 1.76 2.41; Cl3 -1.53 -1.61 2.41; Cl4 2.49 2.73 2.76; Cl5 1.90 -1.07 2.47; Al6 4.27 2.87 1.45; I7 5.88 0.95 2.81; I8 5.71 4.87 2.77; Ti(s) 0.05 0.06 -1.18; Al(s) 2.24 -1.31 0.11; Al(s) -2.06 -1.36 0.10; Al(s) 2.15 1.48 -0.05; Al(s) -2.04 1.50 0.10; Ti(s) 4.23 2.87 -1.23; Al(s) 6.36 1.46 0.13; Al(s) 6.32 4.31 0.08; Al(s) 2.09 4.26 -0.01"}}, "notes": ["Past the top further bonds part, to give TiCl3* + AlClI* + I*, so the path doesn't end at the equation's products, and any backward rate follows only from detailed balance."], "doubts": ["Some of these results are doubtful; see the notes after them."], "notes_on_the_results": {"doubts": ["TiCl3* has a moment, but r²SCAN+rVV10 would make the whole slab a magnet. So that method ran without spin, and its energy includes rev-vdW-DF2's change with spin, of -0.01 eV.", "TiCl3* has a moment in RPBE that differs from rev-vdW-DF2's by over 2 μB, so that energy may include the slab's own magnetism."]}, "run_times": ["a search for a fragment's poses with the learned potential PET-MAD (89 atoms): 2,151 s on 16 vCPUs (Intel Xeon).", "a search for a step's saddles with the learned potential PET-MAD (92 atoms): 2,696 s on 16 vCPUs (Intel Xeon).", "rev-vdW-DF2 search for a saddle and its ends in our DFT code, with the learned potential PET-MAD choosing the steps (92 atoms): 1,144 s on 16 vCPUs (AMD EPYC).", "rev-vdW-DF2 relaxation of a slab in our DFT code (84 atoms): 24 s on 16 vCPUs (AMD EPYC).", "rev-vdW-DF2 single point on a slab in our DFT code, with a search for lower electronic states, 3 runs (84 to 92 atoms): 22 to 682 s each on 16 vCPUs (AMD EPYC, Intel Xeon).", "r²SCAN+rVV10 single point on a slab in our DFT code, with a search for lower electronic states, 2 runs (84 to 92 atoms): 85 to 260 s each on 16 vCPUs (AMD EPYC, Intel Xeon).", "optB88-vdW single point on a slab in our DFT code, with a search for lower electronic states, 2 runs (84 to 92 atoms): 35 to 73 s each on 16 vCPUs (AMD EPYC).", "RPBE single point on a slab in our DFT code, with a search for lower electronic states, 2 runs (84 to 92 atoms): 26 to 40 s each on 16 vCPUs (AMD EPYC).", "searches for saddles and their ends with a learned potential, and not DFT (92 atoms): 25 s on one shared H100.", "rev-vdW-DF2 force constants of an adsorbate by finite differences in our DFT code, 2 runs (92 atoms): 351 to 508 s each on 16 vCPUs (AMD EPYC, Intel Xeon)."]}